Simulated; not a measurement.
{"formula": "CaS3O10", "space_group": "P2_1/c", "property": "point defect", "of": {"defect": "La on Ca's site"}, "method": {"name": "r²SCAN supercell at one k-point, searched from several starting structures in PBEsol, corrected for its size, and set against HSE06's band edges", "program": "VASP 6.6.1, with our DFT code for the band edges and the permittivity, and pydefect 0.10.1 for the correction"}, "notes": ["Charges from +1 to −3 were calculated, in a supercell of 112 atoms whose images lie 12.4 Å apart. There, at one mean-value k-point, away from Γ, VASP relaxed 19 defect structures with PBEsol, and then, with r²SCAN, the best at each charge that the defect held. A relaxation stops, often at its first step in the second functional, once it is predicted to gain under 4 meV more in the first or 8 meV in the second, and that gain is counted. One that runs out of steps may have up to 50 meV left. The size correction (after Kumagai and Oba) uses a static permittivity of 5.3 to 6.1 by axis.", "This La has its usual valence at a charge of +1, so at −1 the last electrons may be trapped on the host's atoms beside it. Only the nearest neighbours are listed, so longer bonds may be left out.", "The remaining notes are on the crystal's structure and ground state.", "The gap in r²SCAN is typically 20 to 30% too narrow, by our tests."], "caution": "Some of these results are doubtful; see the notes after them.", "values": {"stable_charges": null, "transition_levels": null, "formation_energy_with_fermi_level_at_valence_band_top_eV": null, "formation_energy_with_fermi_level_in_mid_gap_eV": null}, "structure": {"cell": {"a": 8.425, "b": 9.075, "c": 12.935, "beta": 128.83}, "sites": [["Ca", "4e", 0.2259, 0.2253, 0.0228], ["S", "4e", 0.0556, 0.0763, 0.2128], ["S", "4e", 0.2961, 0.612, 0.1388], ["S", "4e", 0.3533, 0.6645, 0.502], ["O", "4e", 0.0078, 0.5759, 0.6728], ["O", "4e", 0.0918, 0.6552, 0.0795], ["O", "4e", 0.1182, 0.1609, 0.1497], ["O", "4e", 0.1646, 0.1045, 0.3511], ["O", "4e", 0.1784, 0.6497, 0.3488], ["O", "4e", 0.3196, 0.5644, 0.5716], ["O", "4e", 0.328, 0.0423, 0.6338], ["O", "4e", 0.3299, 0.6721, 0.0273], ["O", "4e", 0.4526, 0.6863, 0.26], ["O", "4e", 0.4608, 0.1578, 0.9793]], "relaxed_in": "r²SCAN", "starting_structure": "a calculated one from the Materials Project"}, "ground_state": {"method": "r²SCAN", "program": "our DFT code", "energy_above_hull_meV_per_atom": 0, "magnetic_order": "none"}, "notes_on_the_results": {"notes": ["The band edges are HSE06's, by our DFT code, 7.3 eV apart. Aligned by the mean electrostatic potential, HSE06's valence-band top lies 0.86 eV below r²SCAN's, and its conduction-band bottom 0.53 eV above r²SCAN's, whose gap is 5.89 eV with the supercell's settings. Unless it is said below, a deep level stays put while those edges move, so its depth changes by that edge's shift.", "The defect's levels aren't settled, since at a charge of 0 and −1 a run didn't finish or didn't settle, and at a charge of −2 and −3 the whole cell rearranged.", "The study goes on without counting those runs of the defect, so none of the numbers below is settled. That leaves no calculated state at a charge of −2 and −3, though one there may be stable. It may lie far lower, so any formation energy below may be far too high, and any charge beyond those that were calculated is a guess. As the Fermi level rises through the gap, the defect's charge goes from +1 to −1. (+1/−1) lies 3.79 eV above the valence-band top and 3.49 eV below the conduction-band bottom. It takes more than one electron at once (negative U), and there the charge 0 lies 0.47 eV higher.", "At a charge of +1, it has 8 O at 2.42 to 2.67 Å, where Ca had 8 O at 2.38 to 2.70 Å. At a charge of −1, it has 8 O at 2.37 to 2.70 Å, where Ca had 8 O at 2.38 to 2.70 Å, and 2 O atoms have moved 1.1 to 1.4 Å off their sites.", "Formation energy, not settled: 1.59 eV with the Fermi level in mid-gap (−2.05 eV at the valence-band top and −1.74 eV at the conduction-band bottom), under the conditions of growth that favour the defect most, with chemical potentials, counted from the elements at 0 K, of −10.83 eV for La and −8.14 eV for Ca, in equilibrium with elemental S, solid CaS₂O₇ (structure by analogy) and solid La₂S₆O₂₁ (structure by analogy). Where the energy is below zero, the defect would form until it had moved the Fermi level.", "At a charge of 0 the defect can capture an electron from the conduction-band bottom, which frees 3.95 eV. Its luminescence isn't settled, since the run at a charge of −1 with the atoms held didn't finish. This capture is at the level (0/−1), 3.33 eV above the valence-band top and 3.95 eV below the conduction-band bottom. That isn't among the levels above, since the state at a charge of 0 misses being stable by 0.47 eV where it comes nearest. In that state, with one unpaired electron and 91% of the atoms' spin on one S and three O, it has 8 O at 2.43 to 2.57 Å, where Ca had 8 O at 2.38 to 2.70 Å.", "At a charge of 0, −1, −2 and −3 at least one starting structure didn't settle, or rearranged the whole cell, and is left out. Where La has a partly filled d or f shell, its levels are less sure, since r²SCAN misplaces such a shell.", "These further numbers aren't settled. States at a charge of −2 and −3 aren't counted, since the whole cell rearranged. If they are counted, then by r²SCAN's own states, at +1, 0, −1, −2 and −3, (−1/−2) lies 2.83 eV below the conduction-band bottom, and (−2/−3) lies 2.56 eV below the conduction-band bottom."], "on_the_method": {"known_error": "Twenty donors' levels were 0.15 eV from measured ones on average, but the seven deeper than 0.1 eV were 0.4 off and the worst 1.4; formation energies were 0.5 eV off for Schottky and Frenkel pairs, nearly all in halides, and a like calculation of neutral oxygen vacancies was 0.8 eV off."}}, "run_times": {"this_property": ["Our DFT code, r²SCAN single point (56 atoms, 12 k-points): 20 s on 4 vCPUs (Intel Xeon 6975P-C).", "Our DFT code, HSE06 single point with band energies (56 atoms, 8 k-points, bands at 1 k-point): 3.1 min on 32 vCPUs (AMD EPYC).", "Our DFT code, r²SCAN single point with band energies (56 atoms, 36 k-points, bands at 4 k-points): 16 s on 16 vCPUs (AMD EPYC).", "Our DFT code, r²SCAN DFPT Γ-point phonons, permittivity and Born charges with their ground state (56 atoms, 12 k-points, further k-points of its own for the field's response): 3.6 min on 16 vCPUs (AMD EPYC).", "pydefect, finite-size charge corrections, 14 runs: 2 to 4 s each on 4 vCPUs (AMD EPYC), summing to 38 s.", "Its runs, timed or not, include those on the perfect crystal, and any on an element, but not those behind its hull of competing phases."]}}